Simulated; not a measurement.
{"formula": "Hf4CuC2", "space_group": "Cmcm", "property": "orbital make-up of the electronic states", "method": {"name": "r²SCAN, with Löwdin's projections of the states", "program": "our DFT code", "known_error": "In our tests on 61 crystals, our DFT code and VASP agreed within 0.05 eV on a centre and 1 point on a share nine times in ten, but another choice of orbitals often changes a share by 10 to 60% of itself, and typically moves a centre by 0.1 eV, or by 0.3 for an early metal's d and 0.7 for a metal's p."}, "notes": ["Our DFT code projects the states on free atoms' orbitals, made orthogonal by Löwdin's method, and our own script averages over energy, so counts and shares are approximate.", "A shell's centre is the mean energy of the middle 80% of its filled states, over all its element's atoms, and its marks are the means around their 10% and 90% points. Its count includes its share of the bonds, so a formally empty shell has one too.", "Energies are from the Fermi level, and states are counted down to −12 eV, or −17 for Hf 5d and C 2p. A shell may have gaps between its marks, so its centre is a mean and needn't be a level. Weight in a distant band can pull a mark far out, and the centre too.", "Densities of states are of both spins, and are converged to about 5%, except beside narrow peaks and in dips. Those at the Fermi level are averaged over about 0.1 eV, so beside a steep edge they take in its tail.", "The rest of the states lies in shells that aren't named, such as most elements' outer s, or in no orbital, as between the atoms. Most metals' empty p shells aren't projected on, so their neighbours' counts and shares take in part of that weight.", "These states are calculated without spin–orbit coupling, which would split Hf 5d."], "values": {"filled_shells": {"Hf 5d": {"electrons_per_atom": 2.9, "centre_eV": -2.46, "lower_mark_eV": null, "upper_mark_eV": -0.4}, "Cu 3d": {"electrons_per_atom": 9.6, "centre_eV": -3.67, "lower_mark_eV": -4.2, "upper_mark_eV": -3.0}, "C 2p": {"electrons_per_atom": 3.4, "centre_eV": -3.16, "lower_mark_eV": -5.0, "upper_mark_eV": -1.7}}, "states_at_the_fermi_level_per_eV_per_atom": 0.4, "mean_states_per_eV_per_atom_in_ranges_from_the_fermi_level": {"−1.5 to 0 eV": 0.64, "−0.3 to 0 eV": 0.46, "0 to 0.3 eV": 0.38, "0 to 1.5 eV": 0.38}, "shares_at_the_fermi_level_percent": {"Hf 5d": 77, "C 2p": 7, "Cu 3d": 5, "the rest": 11}, "states_at_the_fermi_level_per_eV_per_atom_of_its_element": {"Hf 5d": 0.54, "Cu 3d": 0.14, "C 2p": 0.097}}, "structure": {"cell": {"a": 3.334, "b": 11.046, "c": 11.67}, "sites": [["Hf", "4a", 0, 0, 0], ["Hf", "4c", 0, 0.4327, 0.25], ["Hf", "8f", 0, 0.2643, 0.6099], ["Cu", "4c", 0, 0.1137, 0.25], ["C", "8f", 0, 0.3639, 0.059]], "relaxed_in": "r²SCAN", "starting_structure": "a calculated one from the Alexandria database"}, "ground_state": {"method": "r²SCAN", "program": "our DFT code", "energy_above_hull_meV_per_atom": 28, "magnetic_order": "none"}, "notes_on_the_results": {"notes": ["Part of Hf 5d lies far down, among the s bands, which pull its lower mark down to −7.1 eV, so that isn't given as a value.", "Within 1.5 eV of the Fermi level the density of states, per eV and atom and averaged over about 0.1 eV, is highest (0.89) at −0.80 eV. It stays above half of that from −1.38 to −0.12 eV. Within 1.5 eV of the Fermi level it is lowest (0.27) at the lower end of that range."]}, "run_times": {"this_property": ["Our DFT code, r²SCAN single point with density of states (14 atoms, 363 k-points, 2,646-point k-mesh for the density of states): 2.1 min on 16 vCPUs (Intel Xeon)."]}}